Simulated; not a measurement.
{"material": "amorphous Sc₀.₉Ba₀.₁O₁.₄₅ on 4H-SiC", "family": "amorphous insulators on GaN and silicon carbide", "design": {"channel": "4H-SiC", "host": "Sc", "guest": "Ba", "share": 0.1, "nitrogen": 0}, "what": "one cell of amorphous Sc₀.₉Ba₀.₁O₁.₄₅", "formula": "Ba4Sc38O61", "method": "Quenched from the melt with the learned potential PET-MAD, which also gave the vibrations, and relaxed with its cell in r²SCAN (our DFT code). The gap with vibrations is from one snapshot, so its difference from the gap at rest is noisy. A gap is at Γ. It passes over one filled level for every 20 anions, and up to as many empty ones that are spread over fewer than ten atoms. The number of empty levels that are passed over is 0 in r²SCAN, 0 in HSE06, and in dielectric-dependent PBE0 0 at rest and 1 in the snapshot. So those four gaps may not all end on the same level. With no empty level passed over in each, and the same filled ones, the gaps would be 4.34, 5.59, 6.36 and 5.80 eV. Our DFT code is version 0.2.0, and VASP is version 6.6.1, in our patched build r10. PET-MAD gives forces in two ways, as the gradient of its energy and by a quicker direct prediction, which needn't agree with it. This cell was quenched with the gradient, and the glasses in the method's own check against measurements with the direct forces. The optical permittivity is from r²SCAN in VASP.", "check_against_measurements": {"summary": "Barriers for holes were compared with 18 photoemission values from three groups, mostly of simple oxides on GaN. A change of insulator within one group's values was 0.63 eV off, against 1.03 eV for predicting no change, but among the metal oxides alone it was hardly better than predicting no change. Barriers for electrons failed the same check (1.6 eV off, no better than no change), and oxynitrides, the interface's own dipole and the other properties are unchecked.", "properties": {"barrier for holes": {"bar": "missed, with an error in a change of 0.63 eV, where 0.5 was allowed and predicting no change gives 1.03", "least_change_taken_as_resolved": "0.65 eV"}}, "failed": {"barrier for electrons": "an error in a change of 1.63 eV, against a bar of 0.50 and 1.60 for predicting no change"}}, "known_limit": "Against 12 measured cases on GaN and SiC, ten of this method's conduction edges were within about 0.8 eV, as often high as low. MgO's was about 3 eV too low, and that of an oxide of Al and Ti 1.5 eV too high. So a change in the barrier for electrons between insulators was no better than predicting none.", "caveats": ["By our own rule, a cell is partly crystallised if its cations' strongest Bragg peak is over half a perfect crystal's. Glassy ones have 0.15 to 0.4 of it, and some lie between.", "The hybrid's gaps of these glasses can miss those of real films by about 2 eV either way. Silica's is 9.9 eV against a measured 8.9 (Afanas'ev and Stesmans, 2000), and MgO's barriers on GaN are 2.3 eV for holes and 0.1 for electrons, against a measured 1.2 and 2.8 (Supardan and colleagues, 2019)."], "quench_ps": 13.8, "partly_crystallised": false, "density_g_cm3": 3.881, "optical_permittivity_zz": 3.994, "gap_ev": {"r2scan": 4.342, "hse06": 5.59, "dielectric_dependent_pbe0": 6.359, "dielectric_dependent_pbe0_with_vibrations": 6.155}, "cations": {"Ba": {"anions_around": 6.25, "median_bond_angstrom": 2.758}, "Sc": {"anions_around": 5.579, "median_bond_angstrom": 2.088}}, "largest_force_left_ev_angstrom": 0.038, "structure_from_learned_potential": {"lattice_angstrom": [[11.149, 0.0, 0.0], [0.0, 11.149, 0.0], [0.0, 0.0, 11.149]], "sites_fractional": [["O", 0.0044, 0.4883, 0.8264], ["O", 0.728, 0.7063, 0.9587], ["Sc", 0.1488, 0.2571, 0.1141], ["O", 0.2042, 0.6129, 0.3814], ["Sc", 0.0602, 0.5517, 0.2489], ["Sc", 0.3559, 0.7793, 0.4822], ["O", 0.4067, 0.3414, 0.2038], ["Sc", 0.0228, 0.3038, 0.379], ["O", 0.463, 0.0032, 0.1269], ["O", 0.7101, 0.4891, 0.0608], ["Sc", 0.0789, 0.8447, 0.0344], ["O", 0.2397, 0.5785, 0.1345], ["Sc", 0.6039, 0.7552, 0.5936], ["O", 0.9109, 0.958, 0.8135], ["O", 0.2969, 0.1637, 0.0794], ["Sc", 0.3225, 0.4784, 0.2764], ["Sc", 0.7122, 0.2227, 0.3535], ["Sc", 0.8032, 0.5444, 0.6844], ["O", 0.7858, 0.1467, 0.1892], ["Sc", 0.5654, 0.9361, 0.3845], ["O", 0.1666, 0.9493, 0.1698], ["Sc", 0.1206, 0.5104, 0.9766], ["Sc", 0.41, 0.3105, 0.0083], ["Ba", 0.7874, 0.2919, 0.9795], ["O", 0.8943, 0.2277, 0.7758], ["O", 0.0569, 0.7276, 0.1901], ["O", 0.5113, 0.7328, 0.054], ["O", 0.4692, 0.6738, 0.8388], ["O", 0.2389, 0.7593, 0.6276], ["O", 0.6585, 0.8461, 0.739], ["Sc", 0.3576, 0.646, 0.0054], ["O", 0.7574, 0.6575, 0.2397], ["O", 0.3224, 0.1154, 0.3557], ["Sc", 0.6407, 0.037, 0.1282], ["O", 0.58, 0.104, 0.3183], ["O", 0.9416, 0.9588, 0.3287], ["O", 0.981, 0.4992, 0.0904], ["O", 0.273, 0.7998, 0.0528], ["O", 0.122, 0.1013, 0.4927], ["O", 0.1512, 0.3855, 0.2557], ["Sc", 0.6079, 0.568, 0.9236], ["Sc", 0.576, 0.4253, 0.1777], ["Sc", 0.2662, 0.2269, 0.4858], ["Ba", 0.5296, 0.4276, 0.5622], ["O", 0.1144, 0.3403, 0.537], ["O", 0.4898, 0.5625, 0.2605], ["O", 0.4416, 0.259, 0.8446], ["Sc", 0.2041, 0.4953, 0.5313], ["O", 0.1308, 0.2126, 0.7724], ["Sc", 0.2912, 0.2984, 0.7678], ["Sc", 0.2241, 0.7669, 0.2292], ["O", 0.9247, 0.6853, 0.4072], ["O", 0.7025, 0.5942, 0.543], ["O", 0.4474, 0.8053, 0.3234], ["O", 0.4694, 0.4831, 0.0096], ["O", 0.0724, 0.5936, 0.6087], ["O", 0.977, 0.7193, 0.9486], ["O", 0.3321, 0.395, 0.4419], ["Sc", 0.8265, 0.8169, 0.3267], ["Sc", 0.9546, 0.037, 0.4867], ["O", 0.1464, 0.9778, 0.9154], ["O", 0.709, 0.8435, 0.4706], ["O", 0.5713, 0.2378, 0.0913], ["Ba", 0.2237, 0.9798, 0.691], ["O", 0.9373, 0.4512, 0.3398], ["O", 0.8141, 0.0471, 0.601], ["Sc", 0.7957, 0.545, 0.387], ["O", 0.0702, 0.1679, 0.2603], ["Sc", 0.8408, 0.6164, 0.0719], ["Sc", 0.9427, 0.0678, 0.174], ["O", 0.8738, 0.7067, 0.7209], ["Sc", 0.0372, 0.6609, 0.7775], ["O", 0.9162, 0.9242, 0.0708], ["O", 0.4773, 0.8988, 0.5454], ["O", 0.6718, 0.8853, 0.238], ["Sc", 0.5511, 0.8388, 0.9035], ["Sc", 0.1737, 0.0213, 0.3302], ["O", 0.0013, 0.182, 0.0287], ["O", 0.2224, 0.3646, 0.9685], ["Sc", 0.4297, 0.1577, 0.218], ["O", 0.6789, 0.4793, 0.789], ["Sc", 0.8046, 0.2278, 0.6083], ["O", 0.8725, 0.3993, 0.6064], ["O", 0.6479, 0.2332, 0.5359], ["O", 0.2142, 0.6309, 0.8718], ["O", 0.4497, 0.6545, 0.5759], ["O", 0.3004, 0.4643, 0.6866], ["Sc", 0.0741, 0.7394, 0.4954], ["Sc", 0.3345, 0.6405, 0.7269], ["Sc", 0.3139, 0.98, 0.0199], ["Sc", 0.5699, 0.7211, 0.2165], ["O", 0.6805, 0.3965, 0.3271], ["Ba", 0.5448, 0.0824, 0.7159], ["Sc", 0.838, 0.8823, 0.6679], ["O", 0.4141, 0.9469, 0.8667], ["O", 0.8785, 0.2057, 0.4369], ["O", 0.9989, 0.882, 0.5764], ["Sc", 0.0154, 0.3496, 0.7099], ["Sc", 0.8236, 0.8595, 0.9334], ["O", 0.2024, 0.8521, 0.3985], ["Sc", 0.0157, 0.1037, 0.8672], ["O", 0.3471, 0.1878, 0.6326], ["O", 0.6746, 0.9647, 0.9664]]}, "structure_after_r2scan": {"lattice_angstrom": [[11.047, -0.094, 0.183], [-0.094, 11.149, 0.071], [0.183, 0.071, 11.238]], "sites_fractional": [["O", 0.0119, 0.4848, 0.829], ["O", 0.7297, 0.71, 0.9582], ["Sc", 0.153, 0.2584, 0.1185], ["O", 0.2097, 0.6158, 0.3845], ["Sc", 0.069, 0.5508, 0.2438], ["Sc", 0.3461, 0.7708, 0.4811], ["O", 0.4095, 0.3423, 0.2023], ["Sc", 0.0207, 0.3073, 0.3832], ["O", 0.4599, 0.0034, 0.1345], ["O", 0.7147, 0.4886, 0.0515], ["Sc", 0.0848, 0.8384, 0.0434], ["O", 0.2439, 0.574, 0.1366], ["Sc", 0.6022, 0.757, 0.5798], ["O", 0.9155, 0.9573, 0.8278], ["O", 0.3006, 0.1654, 0.0801], ["Sc", 0.3279, 0.4787, 0.2791], ["Sc", 0.7099, 0.2228, 0.3577], ["Sc", 0.8114, 0.5499, 0.6691], ["O", 0.7849, 0.1472, 0.1917], ["Sc", 0.5522, 0.9337, 0.3702], ["O", 0.175, 0.9492, 0.1752], ["Sc", 0.1232, 0.5049, 0.9721], ["Sc", 0.4166, 0.3093, 0.004], ["Ba", 0.797, 0.2929, 0.9827], ["O", 0.895, 0.2238, 0.7794], ["O", 0.0662, 0.7267, 0.1958], ["O", 0.5095, 0.7364, 0.0493], ["O", 0.474, 0.6723, 0.837], ["O", 0.2281, 0.7464, 0.6353], ["O", 0.6525, 0.8441, 0.7264], ["Sc", 0.3597, 0.6446, 0.005], ["O", 0.761, 0.6606, 0.2276], ["O", 0.3151, 0.1183, 0.3573], ["Sc", 0.6372, 0.0438, 0.1223], ["O", 0.5746, 0.1067, 0.3198], ["O", 0.9464, 0.9617, 0.3347], ["O", 0.9849, 0.4956, 0.0925], ["O", 0.2743, 0.7994, 0.0532], ["O", 0.1139, 0.1036, 0.4978], ["O", 0.1553, 0.3841, 0.261], ["Sc", 0.6141, 0.569, 0.9162], ["Sc", 0.58, 0.4247, 0.1732], ["Sc", 0.2623, 0.2295, 0.488], ["Ba", 0.5288, 0.4258, 0.5723], ["O", 0.1128, 0.3424, 0.5372], ["O", 0.4967, 0.562, 0.2536], ["O", 0.4467, 0.2614, 0.839], ["Sc", 0.2031, 0.4999, 0.5337], ["O", 0.1318, 0.212, 0.7727], ["Sc", 0.2929, 0.2981, 0.7699], ["Sc", 0.2367, 0.7741, 0.2338], ["O", 0.913, 0.6959, 0.4043], ["O", 0.703, 0.5964, 0.5353], ["O", 0.4321, 0.7972, 0.3143], ["O", 0.4741, 0.483, 0.0067], ["O", 0.0539, 0.5883, 0.6046], ["O", 0.981, 0.7185, 0.953], ["O", 0.3336, 0.3993, 0.4452], ["Sc", 0.8262, 0.8234, 0.308], ["Sc", 0.9458, 0.0346, 0.4935], ["O", 0.1486, 0.9788, 0.9228], ["O", 0.6953, 0.8438, 0.4466], ["O", 0.5734, 0.2353, 0.086], ["Ba", 0.2154, 0.9758, 0.6879], ["O", 0.9405, 0.4583, 0.3455], ["O", 0.8065, 0.0437, 0.6135], ["Sc", 0.7918, 0.5508, 0.3762], ["O", 0.0684, 0.1697, 0.2632], ["Sc", 0.8458, 0.6139, 0.0648], ["Sc", 0.942, 0.0705, 0.1793], ["O", 0.8783, 0.7064, 0.7287], ["Sc", 0.0444, 0.6597, 0.7747], ["O", 0.9141, 0.9113, 0.0979], ["O", 0.4671, 0.895, 0.5352], ["O", 0.6662, 0.8883, 0.225], ["Sc", 0.5553, 0.8396, 0.8965], ["Sc", 0.1649, 0.021, 0.3352], ["O", 0.0056, 0.1808, 0.0336], ["O", 0.2277, 0.3619, 0.9673], ["Sc", 0.4263, 0.1599, 0.2202], ["O", 0.6832, 0.4868, 0.7783], ["Sc", 0.8021, 0.2265, 0.6133], ["O", 0.8737, 0.3941, 0.6104], ["O", 0.6468, 0.2345, 0.5385], ["O", 0.2176, 0.6316, 0.8746], ["O", 0.4464, 0.6515, 0.5721], ["O", 0.2931, 0.4651, 0.6897], ["Sc", 0.0594, 0.7396, 0.4937], ["Sc", 0.3388, 0.6387, 0.7294], ["Sc", 0.316, 0.9822, 0.0214], ["Sc", 0.5706, 0.7238, 0.2063], ["O", 0.6828, 0.3954, 0.3202], ["Ba", 0.5407, 0.0763, 0.6995], ["Sc", 0.8394, 0.8826, 0.6889], ["O", 0.4186, 0.9473, 0.8681], ["O", 0.8746, 0.2032, 0.4411], ["O", 0.9954, 0.8822, 0.5834], ["Sc", 0.0154, 0.3483, 0.7108], ["Sc", 0.8283, 0.8625, 0.955], ["O", 0.1964, 0.853, 0.4057], ["Sc", 0.0209, 0.1047, 0.8734], ["O", 0.3446, 0.1895, 0.6312], ["O", 0.6778, 0.9658, 0.9653]]}, "run_times": ["r²SCAN and HSE06 on the channel's crystal in our DFT code (8 atoms): 8 s on 16 vCPUs (Intel Xeon).", "melt and quench of the insulator on the channel with PET-MAD, 10 runs (278 atoms): 634 to 1,672 s each on 16 vCPUs (AMD EPYC, Intel Xeon).", "r²SCAN relaxation of the stack in our DFT code, 10 runs (374 atoms): 178 to 445 s each on 16 vCPUs (AMD EPYC, Intel Xeon).", "melt, quench and vibrations of the glass with PET-MAD, on its energy's gradient, 6 runs (103 atoms): 3,689 to 4,053 s each on 4 vCPUs (AMD EPYC).", "r²SCAN relaxation of the glass in our DFT code, 6 runs (103 atoms): 90 to 482 s each on 16 vCPUs (AMD EPYC, Intel Xeon).", "levels of the glass in our DFT code, once with HSE06 and twice with dielectric-dependent PBE0, 6 runs (103 atoms): 260 to 535 s each on 16 vCPUs (AMD EPYC, Intel Xeon)."]}